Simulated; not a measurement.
{"series": "Crystals of M(C5Me5)(C11H11) (C5Me5 is Cc1c(C)c(C)[c-](C)c1C; C11H11 is Cc1ccc(C)[c-]2cccc12)", "what_changes": "the metal M, or the crystal's form", "about": "These values are gathered from the members' own records, and the series may have further members that aren't given here. A pair of members is compared in the methods that have both. The methods disagree on it if two put it in opposite orders, each by more than any stated margin, and it's otherwise too close to tell if one is within that margin. Signs are counted likewise. A percentage is null where the mean size is within the margin. Agreement between methods doesn't show that they're right.", "quantities": [{"quantity": "the static energy of sublimation, in kJ/mol", "methods_and_checks": ["Plane-wave PAW DFT in VASP 6.6.1, at 520 eV, without spin–orbit coupling. rev-vdW-DF2 relaxed the crystal, with its cell and in its starting symmetry unless a mode at Γ proved clearly unstable, and the free molecule. r²SCAN-D4, r²SCAN+rVV10 and, in all but the dearest crystals, PBE0-D4 are single points on those structures. The compound is taken to stay this crystal and to evaporate whole: melting, other crystal forms, the loss of a ligand and decomposition weren't calculated, so a value doesn't show that it can be sublimed. In a check against measurements, rev-vdW-DF2 met our marks for enthalpies and temperatures, but missed our mark for changes between like compounds. They're mostly halides, carbonyls, cyclopentadienyls and β-diketonates, with no amide or alkoxide. Some vibrations, single points and gases' shapes were redone after its first scores. On 69 measured crystals the enthalpy's mean error was 13% in rev-vdW-DF2, 13% in r²SCAN-D4, 19% in r²SCAN+rVV10 and 11% in PBE0-D4, with biases of +8%, +3%, +17% and +3%. Part of that is the measurements', as two of one compound differ by 13% on average, in the 39 that have several. In rev-vdW-DF2 the change between 92 like pairs was off by 14 kJ/mol (81% of its mean size), with the right sign in 40 of the 53 changes of 10 kJ/mol or more. On 29, the kelvins at which a measured pressure is reached were off by 8%, 12%, 8% and 12%, in that order of methods, and the pressures by a mean 1.0, 1.6, 1.0 and 1.7 powers of ten. For the 16 metal-organics, hypothetical packings included, log10 of the calculated pressure over the measured one averaged +1.2, +1.9, +0.1 and +2.4, and 9 M(acac)3's entropies of sublimation were 12 to 20% too high, which r²SCAN+rVV10's high enthalpies offset. Hypothetical packings were off by 24% in 25 enthalpies and 15% in 6 temperatures, in rev-vdW-DF2. The worst temperature, ZrBr4's, was off by -44%."], "members": [{"member": "Fe(C5Me5)(C11H11) in P2_1/c, COD 2201133", "rev-vdW-DF2": 122.1, "r²SCAN-D4": 109.2, "r²SCAN+rVV10": 127.9, "PBE0-D4": 103.2}, {"member": "Ru(C5Me5)(C11H11) in P2_1/c, COD 2012734", "rev-vdW-DF2": 122.0, "r²SCAN-D4": 109.3, "r²SCAN+rVV10": 128.2, "PBE0-D4": 103.4}, {"member": "Os(C5Me5)(C11H11) in P2_1/c, hypothetical, packed as its analogue in COD 2012734", "rev-vdW-DF2": 122.3, "r²SCAN-D4": 109.8, "r²SCAN+rVV10": 128.1, "PBE0-D4": 104.7}], "agreement": {"margin": 2.0, "all methods": {"on_each_member's_sign": {"agree": 3, "disagree": 0}, "on_each_pair's_order": {"agree": 0, "disagree": 0, "too_close_to_tell": 3}}, "r²SCAN-D4 against rev-vdW-DF2": {"on_each_member's_sign": {"agree": 3, "disagree": 0}, "on_each_pair's_order": {"agree": 0, "disagree": 0, "too_close_to_tell": 3}, "mean_difference": -12.7, "mean_absolute_difference_as_percent_of_the_mean_size": 10.4, "mean_absolute_difference_in_changes_between_members_as_percent_of_their_mean_size": null}, "r²SCAN+rVV10 against rev-vdW-DF2": {"on_each_member's_sign": {"agree": 3, "disagree": 0}, "on_each_pair's_order": {"agree": 0, "disagree": 0, "too_close_to_tell": 3}, "mean_difference": 5.93, "mean_absolute_difference_as_percent_of_the_mean_size": 4.9, "mean_absolute_difference_in_changes_between_members_as_percent_of_their_mean_size": null}, "PBE0-D4 against rev-vdW-DF2": {"on_each_member's_sign": {"agree": 3, "disagree": 0}, "on_each_pair's_order": {"agree": 0, "disagree": 0, "too_close_to_tell": 3}, "mean_difference": -18.4, "mean_absolute_difference_as_percent_of_the_mean_size": 15.0, "mean_absolute_difference_in_changes_between_members_as_percent_of_their_mean_size": null}}}]}